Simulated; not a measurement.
{"formula": "KSrF3", "space_group": "Pmmn", "property": "point defect", "of": {"defect": "Sr vacancy"}, "method": {"name": "HSE06 supercell at one k-point, with the atoms held where r²SCAN left them after a search in PBEsol, and corrected for its size, with a higher spin's energy counted from its closed shell's by a second code", "program": "VASP 6.6.1, with our DFT code for the band gap and the permittivities, our DFT code for the energy of a higher spin against its closed shell, and pydefect 0.10.1 for the correction", "known_error": "This sort of defect wasn't checked systematically, but donors' levels deeper than 0.1 eV were 0.3 eV from measured ones on average, and anion vacancies' 0.5 eV. None of those checks against measurement had a state whose energy was counted from its closed shell's by a second code, as one is here."}, "notes": ["The remaining notes are on the crystal's structure and ground state.", "The gap of a halide in r²SCAN is typically 25 to 35% too narrow, by our tests."], "caution": "Some of these results are doubtful; see the notes after them.", "structure": {"origin_choice": 2, "cell": {"a": 3.801, "b": 6.02, "c": 7.861}, "sites": [["K", "2a", 0.25, 0.25, 0.1234], ["Sr", "2b", 0.25, 0.75, 0.3866], ["F", "2b", 0.25, 0.75, 0.0874], ["F", "4e", 0.25, 0.5074, 0.6419]], "relaxed_in": "r²SCAN", "starting_structure": "a calculated one from the Alexandria database"}, "values": {"host_band_gap_eV": 8.23, "stable_charges": [0, -2], "further_charges_may_be_stable": true, "transition_levels": [{"charges": "0/-2", "above_valence_band_eV": 1.39, "below_conduction_band_eV": 6.84}]}, "ground_state": {"method": "r²SCAN", "program": "our DFT code", "energy_above_hull_meV_per_atom": 65, "magnetic_order": "none"}, "notes_on_the_results": {"notes": ["By its imaginary polar vibration the perfect crystal would distort at 0 K, and these numbers are for the undistorted form.", "Charges from +2 to −2 were calculated, in a supercell of 50 atoms whose images lie 9.7 Å apart. There, at one mean-value k-point, away from Γ, VASP relaxed 26 defect structures with PBEsol, and then, with r²SCAN, the best at each charge that the defect held. A relaxation stops, often at its first step in the second functional, once it is predicted to gain under 4 meV more in the first or 8 meV in the second, and that gain is counted. One that runs out of steps may have up to 50 meV left. The size correction (after Kumagai and Oba) uses a static permittivity taken as 6 to 107 by axis. In our DFT code's perturbation theory with r²SCAN a polar vibration is imaginary, at 53i cm⁻¹, so the crystal has no static permittivity of its own, and that vibration is taken as real and very soft.", "VASP then ran HSE06 on three of the defect's structures and on the perfect cell, with the atoms held. Those are the states that were stable in r²SCAN or might become so, and the hybrid hasn't tested any other charge. The valence-band top is the perfect cell's highest level, moved by r²SCAN's step from its k-point to the true top, and the gap of 8.2 eV is HSE06's by our DFT code.", "As the Fermi level rises through the gap, the defect's charge goes from 0 to −2. (0/−2) lies 1.39 eV above the valence-band top and 6.84 eV below the conduction-band bottom. It takes more than one electron at once, but there the charge −1 lies 0.01 eV higher, so near that a negative U isn't shown. No positive state was found to be stable in the gap.", "At a charge of −2, its 7 nearest F (at first 2.35 to 2.48 Å away) move about 0.3 Å outwards. At a charge of 0, with two unpaired electrons and 97% of the atoms' spin on four F, one F atom nearby moves 2.8 Å, and then has 1 F at 2.06 Å, while one other F atom moves 1.6 Å.", "Where a closed shell's last filled and first empty orbitals lay close in energy and were at least partly localised, our DFT code relaxed it in r²SCAN both without spin and as a triplet. For the charge of 0, where they lay 0.88 eV apart, the triplet was then relaxed in VASP too, and there it lies 0.07 eV lower than the closed shell, and so takes its place. So the spin at 0 is unsure in r²SCAN. Our DFT code then ran HSE06 on both spins, each held at its own structure in r²SCAN. The higher spin's energy is VASP's for the closed shell plus our DFT code's difference, and its atoms' spins are our DFT code's, by Hirshfeld's partition. In HSE06 the triplet at 0 is 0.26 eV lower than the closed shell, and takes its place. No state with opposed spins and no net moment was sought.", "At a charge of +2, 0 and −2 at least one starting structure didn't settle, or rearranged the whole cell, and is left out. At a charge of 0 or above, the vacancy's holes can bond the anions around it in many ways. So further starting structures brought those anions together, or moved one towards the empty site. The most promising new structures, if any, were also relaxed in r²SCAN, and count where it finds them clearly lower. A still lower one isn't ruled out.", "Each charge's spin was chosen at a k-point that splits degenerate levels, and in PBEsol unless another came close there or a triplet was run as above, so a higher one may be the true one. Only the nearest neighbours are listed, so longer bonds may be left out.", "HSE06 often makes so wide a gap too narrow, by a few tenths of an eV or, in the widest, by over 2 eV, so levels may lie further from one edge or both than is given, and one just inside the true gap may be missed.", "Another form of this crystal is 1 meV per atom lower, so this one may be unstable to a distortion that this supercell can't hold."]}, "run_times": {"this_property": ["Our DFT code, r²SCAN single point (10 atoms, 48 k-points): 8 s on 4 vCPUs (Intel Xeon).", "Our DFT code, HSE06 single point with band energies (10 atoms, 45 k-points, bands at 1 k-point): 21 s on 16 vCPUs (Intel Xeon).", "Our DFT code, r²SCAN single point with band energies (10 atoms, 108 k-points, bands at 4 k-points): 7 s on 4 vCPUs (Intel Xeon).", "Our DFT code, r²SCAN DFPT Γ-point phonons, permittivity and Born charges with their ground state (10 atoms, 48 k-points, further k-points of its own for the field's response): 16 s on 16 vCPUs (Intel Xeon).", "pydefect, finite-size charge corrections, 18 runs: 2 to 5 s each on 4 vCPUs, summing to 55 s.", "Our DFT code, r²SCAN relaxation of a supercell's atoms, to compare its spins, 2 runs (49 atoms, 1 k-point): 85 s (3 steps) and 17 min (spin-polarised, 17 steps) on 4 vCPUs (Intel Xeon).", "Our DFT code, HSE06 single point of a supercell, to compare its spins, 2 runs (49 atoms, 1 k-point): 81 s and 2.3 min (spin-polarised) on 4 vCPUs (Intel Xeon).", "Its runs, timed or not, include those on the perfect crystal, and the semilocal search for the defect's structures."]}}